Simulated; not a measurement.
{"formula": "AgBF4", "space_group": "Pnma", "property": "phonon spectrum", "method": {"name": "harmonic phonons by finite displacements in r²SCAN", "program": "The DFT code for the forces and phonopy 4.13 for the interpolation, with our own scripts for the force constants and sums", "known_error": "In our tests of r²SCAN on insulators without moments, the highest optical frequency at Γ, without any longitudinal shift, was typically 1.3% from the measured one (91 crystals) and the entropy at 298 K 1.2% (62), with nine in ten within about 6 and 4%, but one soft polar mode was 30% too low."}, "notes": ["The force constants are from frozen waves at 10 distinct wavevectors, on a superlattice that is at least 16 Å across.", "The LO–TO splitting is from Born charges and ε∞ found by perturbation theory with r²SCAN.", "The optical frequencies at Γ are without the shift of the longitudinal modes.", "The sums over the modes are given whether or not the crystal survives to each temperature, and leave out anharmonicity and thermal expansion.", "An instability between the calculated wavevectors could be missed, as could a weak one to a uniform strain.", "The Debye temperature is that of a Debye spectrum with the same mean frequency, and can lie far from the usual one, which rests on the sound waves.", "The dispersion's lines are in the reciprocal axes of the conventional cell, and run from Γ up to the wave that doubles the primitive cell. A point with * is interpolated, which is least sure for the lowest branches, and can make a real mode imaginary. At ζ = 0 the longitudinal modes have their shift for that direction.", "Wavevectors q are in the reciprocal axes of the conventional cell.", "The remaining notes are on the crystal's structure and ground state.", "r²SCAN puts Cu's and Ag's filled d levels too high, so such a compound's gap is typically 1 to 2 eV too narrow, and can close."], "values": {"has_imaginary_modes": false, "highest_frequency_cm-1": 1174, "optical_frequencies_at_gamma_cm-1": [28, 30, 40, 44, 48, 59, 61, 63, 63, 76, 76, 76, 77, 80, 83, 92, 93, 97, 100, 100, 105, 109, 110, 115, 118, 118, 129, 132, 134, 140, 141, 149, 167, 350, 350, 350, 353, 355, 356, 368, 370, 506, 509, 510, 513, 518, 518, 519, 521, 527, 528, 530, 535, 768, 772, 772, 776, 981, 985, 1002, 1009, 1031, 1032, 1037, 1065, 1078, 1086, 1099, 1154], "highest_longitudinal_frequency_at_gamma_cm-1": 1174, "frequencies_at_zone_boundary_cm-1": {"q = (0, 0, 1/2)": [20, 20, 35, 35, 41, 41, 61, 61, 63, 63, 65, 65, 71, 71, 78, 78, 89, 89, 97, 97, 97, 97, 104, 104, 107, 107, 117, 117, 127, 127, 131, 131, 135, 135, 164, 164, 350, 350, 350, 350, 363, 363, 364, 364, 511, 511, 513, 513, 517, 517, 518, 518, 526, 526, 534, 534, 772, 772, 773, 773, 990, 990, 998, 998, 1034, 1034, 1068, 1068, 1116, 1116, 1125, 1125], "q = (1/2, 0, 0)": [26, 26, 35, 35, 38, 38, 51, 51, 57, 57, 67, 67, 70, 70, 78, 78, 80, 80, 91, 91, 95, 95, 98, 98, 109, 109, 116, 116, 128, 128, 132, 132, 145, 145, 175, 175, 350, 350, 353, 353, 362, 362, 363, 363, 507, 507, 512, 512, 518, 518, 520, 520, 529, 529, 533, 533, 769, 769, 775, 775, 983, 983, 1005, 1005, 1031, 1031, 1060, 1060, 1082, 1082, 1167, 1167], "q = (1/2, 0, 1/2)": [28, 28, 32, 32, 52, 52, 52, 52, 65, 65, 68, 68, 70, 70, 83, 83, 85, 85, 86, 86, 89, 89, 99, 99, 116, 116, 123, 123, 124, 124, 126, 126, 145, 145, 162, 162, 350, 350, 353, 353, 360, 360, 361, 361, 511, 511, 513, 513, 517, 517, 518, 518, 527, 527, 536, 536, 772, 772, 773, 773, 990, 990, 997, 997, 1047, 1047, 1055, 1055, 1086, 1086, 1152, 1152], "q = (0, 1/2, 0)": [37, 37, 44, 44, 51, 51, 57, 57, 64, 64, 67, 67, 75, 75, 80, 80, 85, 85, 100, 100, 104, 104, 106, 106, 113, 113, 121, 121, 134, 134, 139, 139, 143, 143, 151, 151, 347, 347, 354, 354, 359, 359, 374, 374, 510, 510, 511, 511, 517, 517, 520, 520, 527, 527, 528, 528, 770, 770, 770, 770, 1009, 1009, 1018, 1018, 1049, 1049, 1065, 1065, 1080, 1080, 1117, 1117], "q = (0, 1/2, 1/2)": [37, 37, 37, 37, 53, 53, 61, 61, 61, 61, 72, 72, 75, 75, 79, 79, 90, 90, 97, 97, 100, 100, 111, 111, 113, 113, 125, 125, 127, 127, 139, 139, 143, 143, 154, 154, 349, 349, 354, 354, 357, 357, 370, 370, 508, 508, 514, 514, 517, 517, 520, 520, 527, 527, 528, 528, 770, 770, 770, 770, 1002, 1002, 1003, 1003, 1035, 1035, 1077, 1077, 1100, 1100, 1119, 1119], "q = (1/2, 1/2, 0)": [41, 41, 41, 41, 49, 49, 49, 49, 66, 66, 66, 66, 74, 74, 74, 74, 93, 93, 93, 93, 107, 107, 107, 107, 128, 128, 128, 128, 131, 131, 131, 131, 144, 144, 144, 144, 350, 350, 350, 350, 368, 368, 368, 368, 510, 510, 510, 510, 518, 518, 518, 518, 527, 527, 527, 527, 770, 770, 770, 770, 1019, 1019, 1019, 1019, 1044, 1044, 1044, 1044, 1105, 1105, 1105, 1105], "q = (1/2, 1/2, 1/2)": [49, 49, 49, 49, 60, 60, 60, 60, 66, 66, 66, 66, 75, 75, 75, 75, 88, 88, 88, 88, 107, 107, 107, 107, 117, 117, 117, 117, 133, 133, 133, 133, 150, 150, 150, 150, 352, 352, 352, 352, 364, 364, 364, 364, 511, 511, 511, 511, 519, 519, 519, 519, 528, 528, 528, 528, 770, 770, 770, 770, 1001, 1001, 1001, 1001, 1063, 1063, 1063, 1063, 1104, 1104, 1104, 1104]}, "dispersion_cm-1": {"(ζ, 0, 0)": {"ζ = 0": [0, 0, 0, 28, 30, 40, 44, 48, 59, 63, 63, 63, 76, 76, 76, 79, 83, 83, 92, 93, 97, 100, 100, 105, 109, 110, 115, 118, 118, 129, 132, 134, 140, 149, 167, 178, 350, 351, 351, 353, 355, 356, 368, 371, 506, 509, 510, 513, 518, 519, 519, 521, 528, 530, 531, 535, 768, 772, 772, 776, 981, 985, 1002, 1009, 1031, 1032, 1039, 1065, 1086, 1099, 1154, 1174], "ζ = 1/4*": [17, 19, 29, 30, 36, 43, 44, 46, 58, 59, 61, 68, 70, 72, 76, 81, 84, 87, 87, 95, 97, 98, 98, 103, 104, 110, 116, 123, 123, 125, 128, 136, 142, 148, 171, 178, 350, 350, 351, 355, 356, 358, 366, 368, 506, 508, 511, 513, 518, 518, 519, 521, 528, 530, 531, 535, 768, 770, 773, 776, 981, 984, 1003, 1008, 1031, 1031, 1045, 1070, 1078, 1094, 1159, 1172], "ζ = 1/2": [26, 26, 35, 35, 38, 38, 51, 51, 57, 57, 67, 67, 70, 70, 78, 78, 80, 80, 91, 91, 95, 95, 98, 98, 109, 109, 116, 116, 128, 128, 132, 132, 145, 145, 175, 175, 350, 350, 353, 353, 362, 362, 363, 363, 507, 507, 512, 512, 518, 518, 520, 520, 529, 529, 533, 533, 769, 769, 775, 775, 983, 983, 1005, 1005, 1031, 1031, 1060, 1060, 1082, 1082, 1167, 1167]}, "(0, ζ, 0)": {"ζ = 0": [0, 0, 0, 28, 30, 44, 48, 53, 59, 61, 63, 63, 76, 76, 76, 77, 79, 83, 92, 97, 100, 100, 105, 109, 110, 115, 118, 118, 118, 129, 134, 140, 141, 149, 152, 167, 350, 351, 351, 353, 355, 356, 368, 370, 506, 510, 511, 513, 518, 518, 519, 521, 527, 528, 530, 535, 768, 772, 772, 776, 981, 1002, 1009, 1031, 1032, 1037, 1065, 1078, 1086, 1099, 1099, 1154], "ζ = 1/4*": [24, 28, 38, 38, 46, 52, 53, 54, 60, 62, 66, 68, 70, 74, 77, 81, 84, 85, 97, 101, 103, 104, 106, 108, 114, 116, 117, 119, 128, 128, 130, 138, 142, 149, 150, 157, 348, 350, 351, 353, 356, 366, 366, 372, 509, 509, 511, 513, 515, 516, 520, 522, 527, 527, 529, 533, 768, 771, 771, 774, 993, 1006, 1008, 1029, 1035, 1055, 1063, 1074, 1077, 1094, 1100, 1141], "ζ = 1/2": [37, 37, 44, 44, 51, 51, 57, 57, 64, 64, 67, 67, 75, 75, 80, 80, 85, 85, 100, 100, 104, 104, 106, 106, 113, 113, 121, 121, 134, 134, 139, 139, 143, 143, 151, 151, 347, 347, 354, 354, 359, 359, 374, 374, 510, 510, 511, 511, 517, 517, 520, 520, 527, 527, 528, 528, 770, 770, 770, 770, 1009, 1009, 1018, 1018, 1049, 1049, 1065, 1065, 1080, 1080, 1117, 1117]}, "(0, 0, ζ)": {"ζ = 0": [0, 0, 0, 28, 30, 40, 44, 48, 59, 61, 63, 63, 76, 76, 77, 79, 83, 92, 93, 93, 97, 100, 100, 105, 109, 110, 115, 118, 129, 132, 134, 140, 141, 149, 151, 169, 350, 351, 351, 353, 355, 356, 368, 370, 506, 509, 513, 513, 518, 518, 519, 521, 527, 528, 530, 535, 768, 772, 772, 776, 981, 985, 1002, 1009, 1032, 1037, 1065, 1078, 1086, 1099, 1131, 1156], "ζ = 1/4*": [7, 22, 28, 31, 39, 41, 51, 53, 54, 59, 62, 72, 75, 77, 78, 79, 86, 87, 92, 93, 98, 98, 100, 106, 108, 112, 113, 118, 130, 132, 134, 138, 138, 144, 147, 172, 350, 350, 350, 351, 357, 359, 367, 368, 509, 510, 512, 515, 516, 518, 519, 519, 526, 527, 532, 535, 769, 772, 772, 775, 983, 989, 999, 1005, 1033, 1036, 1065, 1073, 1098, 1107, 1127, 1147], "ζ = 1/2": [20, 20, 35, 35, 41, 41, 61, 61, 63, 63, 65, 65, 71, 71, 78, 78, 89, 89, 97, 97, 97, 97, 104, 104, 107, 107, 117, 117, 127, 127, 131, 131, 135, 135, 164, 164, 350, 350, 350, 350, 363, 363, 364, 364, 511, 511, 513, 513, 517, 517, 518, 518, 526, 526, 534, 534, 772, 772, 773, 773, 990, 990, 998, 998, 1034, 1034, 1068, 1068, 1116, 1116, 1125, 1125]}}, "density_of_states": {"bin_width_cm-1": 100, "percent_of_modes": [29, 21, 0, 11, 0, 17, 0, 6, 0, 2, 11, 3]}, "mean_frequency_cm-1": 391, "mean_frequency_by_element_cm-1": {"Ag": 71, "B": 897, "F": 344}, "debye_temperature_of_the_mean_frequency_K": 749, "widest_gap_cm-1": 231, "branch_groups": [{"branches": 36, "range_cm-1": [0, 178], "kinetic_energy_percent": {"F": 63, "Ag": 33}}, {"branches": 8, "range_cm-1": [347, 375], "kinetic_energy_percent": {"F": 100}}, {"branches": 12, "range_cm-1": [506, 537], "kinetic_energy_percent": {"F": 92}}, {"branches": 4, "range_cm-1": [768, 776], "kinetic_energy_percent": {"F": 100}}, {"branches": 12, "range_cm-1": [981, 1174], "kinetic_energy_percent": {"B": 80, "F": 20}}], "zero_point_energy_meV_per_atom": 72.6, "vibrational_free_energy_meV_per_atom": {"50 K": 72, "100 K": 67, "200 K": 51, "298 K": 26, "600 K": -83, "1000 K": -281}, "vibrational_entropy_J_per_K_mol_atoms": {"50 K": 4.9, "100 K": 11.4, "200 K": 20.5, "298 K": 27.2, "600 K": 41.4, "1000 K": 53.2}, "isochoric_heat_capacity_J_per_K_mol_atoms": {"50 K": 7.4, "100 K": 11.2, "200 K": 15.4, "298 K": 18.1, "600 K": 22.2, "1000 K": 23.8}, "isochoric_specific_heat_at_298_K_J_per_g_K": 0.558, "mean_on_site_force_constant_N_per_m": {"Ag": 41, "B": 582, "F": 218}, "rms_displacement_along_one_axis_at_298_K_Å": {"Ag": 0.161, "B": 0.133, "F": 0.181}, "rms_displacement_along_one_axis_at_0_K_Å": {"Ag": 0.052, "B": 0.06, "F": 0.076}, "rms_displacement_by_axis_at_298_K_Å": {"Ag": {"a": 0.131, "b": 0.192, "c": 0.154}, "B": {"a": 0.131, "b": 0.141, "c": 0.126}, "F": {"a": 0.174, "b": 0.191, "c": 0.178}}}, "structure": {"cell": {"a": 8.016, "b": 5.25, "c": 6.709}, "sites": [["Ag", "4c", 0.1791, 0.25, 0.1675], ["B", "4c", 0.0665, 0.25, 0.6847], ["F", "4c", 0.2008, 0.25, 0.5523], ["F", "4c", 0.4153, 0.25, 0.9164], ["F", "8d", 0.0768, 0.0321, 0.8076]], "relaxed_in": "r²SCAN", "starting_structure": "a measured one from the Crystallography Open Database"}, "ground_state": {"method": "r²SCAN", "program": "dft", "energy_above_hull_meV_per_atom": 0, "magnetic_order": "none"}, "notes_on_the_results": {"notes": ["The zone's boundary is listed only where a wave doubles the cell. The softest mode there has 61% of its kinetic energy on Ag and 36% on F, and moves the atoms mostly along b. F moves furthest."]}, "run_times": {"this_property": ["r²SCAN single point (24 atoms, 64 k-points): 21 s on 4 vCPUs (AMD EPYC).", "r²SCAN single point, 129 runs: from 9 s (24 atoms, 64 k-points) to 1.9 min (96 atoms, 16 k-points) on 16 vCPUs, summing to 58 min.", "r²SCAN DFPT permittivity and Born charges with their ground state (24 atoms, 36 k-points, further k-points of its own for the field's response): 33 s on 16 vCPUs (Intel Xeon).", "phonopy, phonon spectrum and thermal properties from given force constants (24 atoms): 5 s on 4 vCPUs (AMD EPYC).", "phonopy, phonon density of states from given force constants (24 atoms): 3 s on 4 vCPUs (AMD EPYC).", "phonopy, phonon dispersion from given force constants (24 atoms): 2 s on 4 vCPUs (AMD EPYC).", "Together these used 16 vCPU-hours."]}}